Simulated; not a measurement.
{"formula": "Ni6AlSi", "space_group": "P4/mmm", "property": "Bader charges", "method": {"name": "r²SCAN, with Bader's analysis of the density", "program": "our DFT code", "known_error": "In our tests on over 100 crystals, our DFT code's and VASP's mean charges of an element differed by 0.01 e in the median, and by about 0.3 e at most, in perchlorates, where our DFT code's match a calculation with all the electrons."}, "notes": ["Sites are numbered by element in the order of the structure's list, and are given only where an element's atoms differ by 0.05 e or more.", "A Bader charge is not an oxidation state: in a salt it's usually smaller, and in an alloy it also counts how the atoms share the space.", "Our own script averages the atoms' charges, and gives any maximum of the density on a bond between two like atoms of a non-metal or metalloid to those atoms.", "Electrons between the atoms, as in an electride, count as an atom's unless the density has a maximum there."], "caution": "The crystal's structure or ground state is in some doubt; see the notes after the results.", "values": {"mean_charges_e": {"Ni": -0.42, "Al": 2.05, "Si": 0.46}, "charges_of_unlike_sites_e": {"Ni1": -0.73, "Ni2": -0.14, "Ni3": -0.41}, "mean_basin_volumes_Å3": {"Ni": 11.6, "Al": 5.0, "Si": 10.7}}, "structure": {"cell": {"a": 3.497, "c": 6.985}, "sites": [["Ni", "1a", 0, 0, 0], ["Ni", "1b", 0, 0, 0.5], ["Ni", "4i", 0, 0.5, 0.2569], ["Al", "1c", 0.5, 0.5, 0], ["Si", "1d", 0.5, 0.5, 0.5]], "relaxed_in": "r²SCAN", "starting_structure": "a calculated one from the Materials Project"}, "ground_state": {"method": "r²SCAN", "program": "our DFT code", "energy_above_hull_meV_per_atom": 0, "magnetic_order": "ferromagnetic"}, "notes_on_the_results": {"notes": ["The remaining notes are on the crystal's structure and ground state.", "DFT often gives a metal weak moments that the real one lacks, so this one's may not be real."]}, "run_times": {"this_property": ["Our DFT code, r²SCAN single point with Bader charges (8 atoms, 980 k-points, spin-polarised): 70 s on 4 vCPUs (AMD EPYC)."]}}